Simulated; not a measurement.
{"formula": "HfTi3Bi2As2", "space_group": "P3m1", "property": "optical response and colour of a metal", "method": {"name": "r²SCAN", "program": "dft", "known_error": "In our tests on 21 metals, its reflectance near 633 nm missed the measured one by 4 percentage points in the median, but by 19 to 28 in copper, TiN and AuAl₂, and in an earlier test by 38 in VN."}, "notes": ["The spectrum is that of independent particles, without local fields or spin–orbit coupling. The free electrons' damping isn't calculated, but taken as 0.1 eV. The transitions between bands are smeared by 0.1 eV, and their lifetimes, which would smooth peaks and dips, are left out.", "A reflectance is a flat surface's at normal incidence, and the colour is that of its mirror reflection in daylight. They and ε are means over polarisations. The film is free-standing and has that mean ε, and the sunlight is AM1.5G. The sphere is far smaller than the wavelength, and a value for a range is a mean over photon energy. The dip is the lowest clear local minimum from 390 to 750 nm, and its place is only rough.", "The lowest plasmon is taken as the first energy at which ε₁ rises through zero with an ε₂ under 2, or under 5 if that zero is sharp. The strongest peak of energy loss can lie far higher. Over 8 eV ε₁ often grazes zero, so the plasmon can be many eV wide, and another zero could have counted. Its energy hasn't been tested against measurement."], "structure": {"cell": {"a": 3.824, "c": 12.978}, "sites": [["Hf", "1a", 0, 0, 0], ["Ti", "1a", 0, 0, 0.3005], ["Ti", "1b", "1/3", "2/3", 0.4983], ["Ti", "1b", "1/3", "2/3", 0.7901], ["Bi", "1a", 0, 0, 0.6442], ["Bi", "1b", "1/3", "2/3", 0.1562], ["As", "1c", "2/3", "1/3", 0.3994], ["As", "1c", "2/3", "1/3", 0.888]], "relaxed_in": "r²SCAN", "starting_structure": "a calculated one from the Open Quantum Materials Database"}, "values": {"unscreened_plasma_energy_of_free_electrons_eV": 2.1, "least_unscreened_plasma_energy_over_polarisations_eV": 1.91, "polarisation_of_plasmon_and_onset": "across c", "lowest_plasmon_eV": 18.02, "interband_onset_eV": null, "reflectance_percent": {"450 nm": 53, "550 nm": 48, "633 nm": 47, "650 nm": 48}, "permittivity_at_633_nm": {"ε1": 7.2, "ε2": 17}, "dip_in_reflectance": {"wavelength_nm": 610, "reflectance_percent": 47}, "interband_ε2": {"0.5 eV": 58, "0.75 eV": 43, "1 eV": 33, "1.25 eV": 23, "1.5 eV": 19, "2 eV": 17, "3 eV": 17, "5 eV": 9.6}, "colour_CIELAB": {"L*": 75, "a*": 1, "b*": -5, "C*": 5}, "sunlight_absorbed_by_an_opaque_piece_percent": 47, "daylight_through_a_10_nm_film_percent": 24, "width_of_hyperbolic_range_eV": 0.0, "absorption_of_a_small_sphere_in_water_um2_per_um3": {"400 to 700 nm": 11, "700 to 1350 nm": 5.5}, "mean_interband_ε2_from_800_to_2500_nm": 34}, "ground_state": {"method": "r²SCAN", "program": "dft", "energy_above_hull_meV_per_atom": 36, "magnetic_order": "none"}, "notes_on_the_results": {"notes": ["The free electrons' plasma energy is 2.10 eV (2.2 across c and 1.9 along c). The plasmon is given for light polarised across c, where the crystal conducts best. That polarisation's ε₁ first rises through zero at 0.42 eV, but with an ε₂ of 69 that is too damped to count as a plasmon. The lowest zero that is sharp, or has little loss, is the plasmon at 18.02 eV.", "Up to 8 eV, the mean ε₂ of the transitions between bands has a local peak of 23 at 2.6 eV. For light polarised across c, the ε₂ of the transitions between bands is already over 1 at 0.3 eV, the lowest energy that is looked at, so no onset is given. A clear window, in which it stays under 1 just above the plasmon, is looked for only where the plasmon lies under 5 eV.", "At 633 nm, depending on the polarisation, it reflects 46% across c and 50% along c, a contrast of 4 points.", "The absorption of a small sphere of it in water has no strong, clear peak between 0.5 and 5 eV, but rises to 53 μm² per μm³ by 5 eV. The sphere's plasmon needs ε₁ near −3.5 and a small ε₂.", "From 2.80 eV to 3.48 eV, ε₁ is negative for one polarisation and positive for another, and that is the widest of several such stretches. But to count as hyperbolic it has to be larger in size than ε₂ in both, and no such range is 0.05 eV wide. Within that stretch it comes nearest at 3.35 eV, where ε is −1.5 + 16i across c and 1.6 + 17i along c."]}, "run_times": {"this_property": ["r²SCAN single point with independent-particle optics (8 atoms, 450 k-points, 131 bands, k·p interpolation between the k-points): 1.7 min on 4 vCPUs (AMD EPYC)."]}}